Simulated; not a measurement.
{"formula": "PbPtF6", "space_group": "R-3m", "property": "electronic permittivity and Born charges", "method": {"name": "HSE06 perturbation theory, with the ions held, on the structure from r²SCAN", "program": "dft", "known_error": "In our tests of HSE06 on 19 crystals without moments, the electronic permittivity was typically 2% from the measured one, and at worst 35% too low."}, "notes": ["The indices and the reflectance, at normal incidence, hold well below the gap and above the vibrations, and the polarisability is by Clausius and Mossotti's relation. A single permittivity is a mean over directions, and the single index and the reflectance follow from the mean electronic permittivity. The principal indices are listed lowest first, and the birefringence is their spread.", "Tensors have x along a and y in the plane of a and b, and a Born tensor is that of the atom at its site's listed position, with a row for each direction of the field.", "The values leave out spin–orbit coupling.", "The remaining notes are on the crystal's structure and ground state.", "A real form can lie above another if it is made at high pressure or temperature. DFT can also misrank two forms, as r²SCAN puts rutile above anatase, and hcp Co above bcc.", "In our tests on compounds of Rh, Ir, Pd, Pt or Au with oxygen or a halogen, the gap in r²SCAN was typically 30 to 50% narrower than HSE06's, which may itself be too wide.", "With spin–orbit coupling a gap in r²SCAN is usually too narrow, so it needn't be nearer the real one than the gap without."], "caution": "Some of these results are doubtful; see the notes after them.", "values": {"electronic_permittivity": 3.13, "refractive_index": 1.77, "principal_refractive_indices": [1.732, 1.732, 1.84], "birefringence": 0.108, "reflectance_below_the_gap": 0.077, "electronic_polarisability_Å3_per_formula_unit": 10.8, "electronic_permittivity_tensor": [[3.0, 0, 0], [0, 3.0, 0], [0, 0, 3.39]], "born_charges_e": [{"site": "Pb", "mean": 3.48, "tensor": [[3.4, 0, 0], [0, 3.4, 0], [0, 0, 3.62]]}, {"site": "Pt", "mean": 3.32, "tensor": [[2.91, 0, 0], [0, 2.91, 0], [0, 0, 4.15]]}, {"site": "F", "mean": -1.13, "tensor": [[-1.37, 0.56, -0.45], [0.56, -0.73, 0.26], [-0.43, 0.25, -1.3]]}]}, "structure": {"cell": {"a": 7.294, "c": 7.094}, "sites": [["Pb", "3a", 0, 0, 0], ["Pt", "3b", 0, 0, 0.5], ["F", "18h", 0.1184, 0.8816, 0.6743]], "relaxed_in": "r²SCAN", "starting_structure": "a calculated one from the Materials Project"}, "ground_state": {"method": "r²SCAN", "program": "dft", "energy_above_hull_meV_per_atom": 9, "magnetic_order": "none"}, "notes_on_the_results": {"notes": ["The structure's stability wasn't tested in HSE06. In r²SCAN a vibration at Γ is imaginary, at 65i cm⁻¹.", "The remaining notes are on the crystal's structure and ground state.", "The crystal lies 9 meV per atom above another structure of this formula, one from our own calculations in space group R-3."]}, "run_times": {"this_property": ["HSE06 single point (8 atoms, 54 k-points): 9 s on 16 vCPUs (AMD EPYC).", "HSE06 DFPT permittivity and Born charges with their ground state (8 atoms, 54 k-points, further k-points of its own for the field's response): 30 s on 16 vCPUs (AMD EPYC).", "Together these used 10 vCPU-minutes."]}}